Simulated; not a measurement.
{"fragment": "SiH3CH3", "formula": "SiCH6", "covered_by": "N(CH3)2*, 6 in the cell, or 3.9 a nm²", "face": "TaSi₂(10-12)", "about": "Part of a network of reactions for the thermal atomic layer deposition of TaSi2 on itself. The slab was cut from the crystal at rev-vdW-DF2's lattice (a = 4.800, c = 6.586 Å), and is 7.6 Å thick, with its lowest 52% of atoms held and Si outermost. In rev-vdW-DF2 it had the lowest surface energy of 24 endings of 6 low-index faces that aren't polar, each in its smallest cell, at chemical potentials midway between those of the film's equilibria with its two neighbouring solids. In rev-vdW-DF2's tests of this slab with Cl, CO and an adatom, a finer k-mesh than the energies' moved an energy of adsorption by up to 0.009 eV (0.6%), a wider cell (where the site was the same) by 0.01 eV (0.7%), and more held layers by 0.06 eV (3.8%), where the percentages are of those energies' mean size.", "method": "Plane-wave PAW DFT in our DFT code. rev-vdW-DF2 made the structures and vibrations, from starts that learned potentials proposed, and r²SCAN+rVV10, optB88-vdW and RPBE are single points on those structures. optB88-vdW is close kin to rev-vdW-DF2, so their agreement shows little. RPBE has no dispersion, so it binds large fragments too weakly, to the slab and to each other. A star marks what is adsorbed. Energies are electronic, with no zero-point energy unless they say so. PET-MAD ran with D3 dispersion. The slab is Ta27Si60, with its lowest 45 atoms held, in a cell of 1.53 nm² by 27.5 Å, with a dipole correction. Its k-mesh is 2×2 shifted for structures and 3×3 shifted for energies, which are extrapolated from a Gaussian smearing of 0.2 eV. Each energy had a search for lower electronic states. rev-vdW-DF2's also tested for a magnet, and the other methods have spin only where it found one. In a bond or a structure the slab's atoms are marked (s) and the layer's (l), and z is from the slab's highest atom under the layer alone. Atoms count as bonded within 1.22 times the sum of their covalent radii plus 0.1 Å, and hollows of different stacking aren't told apart. Wavenumbers are with the slab held still, so by the reduced mass the stretch of a bond to one of its atoms is too low, by up to about half where that atom is much the lighter. The layer is held still too, so the stretch of a heavy atom's bond to one of its light atoms can be several times too low. The layer's copies are spectators, and whatever the equation names is added to them. Every structure has that same count, which stay whole on the slab but are arranged anew, and its energy is taken against the layer alone, as its own search arranged it, which needn't be the lowest way. What is added can squeeze the spectators into the rest of a small cell, which can cost more than on a wide face at this coverage. Only a metal atom that is added, bare or in a complex, may bond to spectators, and not if one of its ligands is their like. Any other bond to one counts as another species, and so as another step. Whether such a layer would form, or last at a process's temperature, isn't tested here.", "the_layer_alone_in_rev-vdW-DF2": {"copies_by_their_bonds": {"N to 1 Si and 1 Ta": 3, "N to 1 Si": 3}}, "known_errors": ["Against 9 binding energies of H, O and small molecules on Ru, Rh and Ir, derived from measurements, the mean absolute error was 0.33 eV (29% of the mean size) in rev-vdW-DF2, 0.49 (43%) in r²SCAN+rVV10, 0.33 (29%) in optB88-vdW and 0.29 (25%) in RPBE. In rev-vdW-DF2, all of them were too strong. RPBE's error is mostly that of NH₃ and two alkanes, which it binds too weakly or not at all. In rev-vdW-DF2, 7 differences between them of over 0.2 eV (0.61 on average) were 25% off, and 100% had the right sign. So rev-vdW-DF2 missed our pass mark (0.2 eV and 25%, with differences under 50% off and 85% right in sign). Trends between faces are barely tested. No measured case had a halogen, a precursor or a large ligand, or was on Mo or a compound.", "That check is of clean faces. Among spectators only two values were checked, water's binding among O on Ru and CO's barrier to burning among O on Rh (with 0.44 of a layer, against the measured 0.5), and the mean absolute error was 0.18 eV (20% of the mean size) in rev-vdW-DF2, 0.33 (37%) in r²SCAN+rVV10, 0.18 (21%) in optB88-vdW and 0.27 (30%) in RPBE. These are too few for a pass.", "A lower arrangement may exist. A fragment that is no step's reactant has seldom had such a start.", "Of 161 random states and tops on covered faces, a search twice as long from another seed found one lower by over 0.1 eV for 29 (18%), by 1.12 eV at most, and only a higher one for 25. It found one for 1 of the 2 that had none.", "In 14 random cases with no spin in the narrower cells, VASP's r²SCAN+rVV10 gave the saddles' heights over their two ends within 0.008 eV of this program's on average (1.0% of their mean size), and 0.04 eV at worst."], "search": "The learned potential PET-MAD relaxed 56 starts, and then 32 changes to the lowest. The starts brought the free molecule down onto the layer or into a hole in it, or took its poses from the clean face, so a lower form may lie behind a barrier. Some were set aside, as it broke up (3 starts); one of the slab's atoms left its site (2 starts). Another learned potential relaxed the lowest again. DFT relaxed 5 of the proposed structures.", "reaction": "SiH3CH3(g) → SiH3CH3*", "its_energy_eV": {"covered": {"rev-vdW-DF2": -0.28, "r²SCAN+rVV10": -0.28, "optB88-vdW": -0.38, "RPBE": 0.2, "range": "0.58 eV, 204% of their mean size (0.10 eV without RPBE)", "signs": "differ, but only by RPBE's"}}, "entrance": {"about": "A rough estimate of what it costs to get through the layer. PET-MAD pressed the molecule through the layer onto the slab and lifted it off in several ways, and DFT relaxed only the highest point of the lowest one or two, with the height of its centre held and springs that keep its bonds from stretching far, which can raise it. A point whose layer then moved by over 0.8 Å is passed over, so the easiest way in may be lower. It lay 2.6 Å from the slab. That is no saddle, it includes any rearranging of the layer, and the factor has no entropy. The layer moved by up to 0.6 Å in that relaxation, so a point further in may lie higher.", "above_the_free_molecule_eV": {"r²SCAN+rVV10": 0.15, "optB88-vdW": 0.14, "RPBE": 1.27, "signs": "agree"}, "°C": [200, 300, 400], "log10_Boltzmann_factor": {"rev-vdW-DF2": [-2.3, -1.9, -1.6], "r²SCAN+rVV10": [-1.6, -1.3, -1.1], "optB88-vdW": [-1.5, -1.2, -1.0], "RPBE": [-13.5, -11.2, -9.5], "range": [12.0, 10.0, 8.5], "range_without_RPBE": [0.8, 0.7, 0.6]}}, "in_rev-vdW-DF2": {"bonded": "it lies clear of the slab", "bonds_to_the_slab_Å": "none, and the nearest contact is 3.47 Å", "own_bonds_Å": {"C1–H2": 1.1, "C1–H3": 1.1, "C1–H4": 1.1, "C1–Si5": 1.88, "Si5–H6": 1.49, "Si5–H7": 1.5, "Si5–H8": 1.5}, "bader_charge_e": 0.0, "bader_charges_e": {"C1": -0.71, "H2": 0.01, "H3": 0.01, "H4": 0.01, "Si5": 2.66, "H6": -0.66, "H7": -0.67, "H8": -0.67}, "work_function_eV": {"the_layer_alone": 3.4, "with_it": 3.35}, "wavenumbers_cm-1": "23 49 55 64 101 105 213 510 527 682 855 859 913 922 931 1245 1412 1413 2143 2148 2161 2948 3020 3026", "to_the_nearest_spectators_Å": ["H6–H(l) 2.47", "Si5–H(l) 3.06", "H8–H(l) 3.09"], "structure_Å": "C1 0.00 0.00 5.26; H2 -0.96 0.36 4.87; H3 -0.15 -0.25 6.32; H4 0.72 0.83 5.21; Si5 0.60 -1.49 4.29; H6 0.84 -1.14 2.86; H7 1.88 -2.01 4.87; H8 -0.41 -2.59 4.34; H(l) 0.40 0.70 1.27; H(l) 0.80 -3.59 2.07; H(l) -1.86 -4.88 2.87"}, "notes": ["On the clean face it relaxed to SiHCH3* + 2 H*."], "doubts": ["Some of these results are doubtful; see the notes after them."], "notes_on_the_results": {"doubts": ["In rev-vdW-DF2 2 of 5 starts of SiH3CH3* didn't stay as they were. The lowest of those became SiH2CH3* + H*, 1.42 eV above the given state, which may be short-lived."]}, "run_times": ["a search for a fragment's layers with the learned potential PET-MAD (195 atoms): 5,855 s on 16 vCPUs (Intel Xeon).", "anneals by molecular dynamics, and relaxations with a learned potential, and not DFT (141 atoms): 106 s on one shared H100.", "relaxations with a learned potential, and not DFT, 2 runs (141 to 149 atoms): 1 to 2 s each on one shared H100.", "rev-vdW-DF2 relaxation of a slab in our DFT code, 9 runs (141 to 149 atoms): 194 to 758 s each on 16 vCPUs (AMD EPYC, Intel Xeon).", "rev-vdW-DF2 single point on a slab in our DFT code, with a search for lower electronic states, 6 runs (141 to 149 atoms): 39 to 672 s each on 16 vCPUs (AMD EPYC, Intel Xeon).", "a search for a fragment's poses with the learned potential PET-MAD (95 atoms): 370 s on 16 vCPUs (AMD EPYC).", "a search for a fragment's poses among spectators with the learned potential PET-MAD (149 atoms): 1,545 s on 16 vCPUs (AMD EPYC).", "r²SCAN+rVV10 single point on a slab in our DFT code, with a search for lower electronic states, 4 runs (141 to 149 atoms): 226 to 382 s each on 16 vCPUs (AMD EPYC, Intel Xeon).", "optB88-vdW single point on a slab in our DFT code, with a search for lower electronic states, 4 runs (141 to 149 atoms): 87 to 164 s each on 16 vCPUs (AMD EPYC, Intel Xeon).", "RPBE single point on a slab in our DFT code, with a search for lower electronic states, 4 runs (141 to 149 atoms): 72 to 222 s each on 16 vCPUs (AMD EPYC, Intel Xeon).", "rev-vdW-DF2 force constants of an adsorbate by finite differences in our DFT code, 2 runs (149 atoms): 961 to 1,433 s each on 16 vCPUs (Intel Xeon).", "rev-vdW-DF2 relaxation with a molecule's height held in our DFT code, with the learned potential PET-MAD choosing the steps, 2 runs (149 atoms): 223 to 351 s each on 16 vCPUs (AMD EPYC, Intel Xeon)."]}